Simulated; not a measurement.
{"formula": "Rb3Li2GaMo4O16", "space_group": "I-42d", "property": "orbital make-up of the electronic states", "method": {"name": "r²SCAN, with Löwdin's projections of the states", "program": "our DFT code", "known_error": "In our tests on 61 crystals, our DFT code and VASP agreed within 0.05 eV on a centre and 1 point on a share nine times in ten, but another choice of orbitals often changes a share by 10 to 60% of itself, and typically moves a centre by 0.1 eV, or by 0.3 for an early metal's d and 0.7 for a metal's p."}, "notes": ["Our DFT code projects the states on free atoms' orbitals, made orthogonal by Löwdin's method, and our own script averages over energy, so counts and shares are approximate.", "A shell's centre is the mean energy of the middle 80% of its filled states, over all its element's atoms, and its marks are the means around their 10% and 90% points. Its count includes its share of the bonds, so a formally empty shell has one too.", "What a shell has below the lowest energy that is counted, as in the 2s bands of N, O and F, is left out, so its count can be short.", "Energies are from the valence-band top, and states are counted down to −12 eV, or −17 for Rb 4p and Ga 4s. A shell may have gaps between its marks, so its centre is a mean and needn't be a level. Weight in a distant band can pull a mark far out, and the centre too.", "The shares of the highest filled and the lowest empty state are means over any states that are degenerate with them. Those within 0.3 eV can differ, since a flatter band nearby can outweigh that state.", "The rest of the states lies in shells that aren't named, such as most elements' outer s, or in no orbital, as between the atoms. Most metals' empty p shells aren't projected on, so their neighbours' counts and shares take in part of that weight.", "These states are calculated without spin–orbit coupling, which would split Rb 4p.", "The remaining notes are on the crystal's structure and ground state.", "In a wide-gap oxide of Ti, V, Nb, Ta, Mo or W, the gap in r²SCAN is typically 0 to 15% below the measured edge of absorption, by our tests."], "values": {"filled_shells": {"Rb 4p": {"electrons_per_atom": 6.0, "centre_eV": -7.99, "lower_mark_eV": -8.1, "upper_mark_eV": -7.8}, "Ga 4s": {"electrons_per_atom": 0.4, "centre_eV": -5.99, "lower_mark_eV": -6.0, "upper_mark_eV": -4.5}, "Ga 4p": {"electrons_per_atom": 0.8, "centre_eV": -3.66, "lower_mark_eV": -4.9, "upper_mark_eV": -1.4}, "Mo 4d": {"electrons_per_atom": 3.4, "centre_eV": -3.24, "lower_mark_eV": -4.0, "upper_mark_eV": -2.5}, "O 2p": {"electrons_per_atom": 4.8, "centre_eV": -1.62, "lower_mark_eV": -3.7, "upper_mark_eV": -0.2}}, "shares_within_0.3_eV_of_the_valence_band_top_percent": {"O 2p": 98, "the rest": 2}, "shares_within_0.3_eV_of_the_conduction_band_bottom_percent": {"Mo 4d": 53, "O 2p": 32, "Ga 4s": 3, "Ga 4p": 1, "the rest": 11}, "shares_of_the_highest_filled_state_percent": {"O 2p": 98, "the rest": 1}, "shares_of_the_lowest_empty_state_percent": {"Mo 4d": 48, "O 2p": 25, "Ga 4s": 8, "the rest": 19}}, "structure": {"cell": {"a": 11.818, "c": 11.908}, "sites": [["Rb", "4a", 0, 0, 0], ["Rb", "8d", 0.3634, 0.25, 0.125], ["Li", "8d", 0.8756, 0.25, 0.125], ["Ga", "4b", 0, 0, 0.5], ["Mo", "16e", 0.1048, 0.1427, 0.2699], ["O", "16e", 0.0297, 0.6472, 0.0417], ["O", "16e", 0.0619, 0.6918, 0.4354], ["O", "16e", 0.0754, 0.6005, 0.6608], ["O", "16e", 0.1644, 0.2217, 0.9733]], "relaxed_in": "r²SCAN", "starting_structure": "a measured one from the Crystallography Open Database"}, "ground_state": {"method": "r²SCAN", "program": "our DFT code", "energy_above_hull_meV_per_atom": 9, "magnetic_order": "none"}, "notes_on_the_results": {"notes": ["The highest energy at which Rb 4p holds most of the states is −7.76 eV, and the next band begins 1.70 eV above that."]}, "run_times": {"this_property": ["Our DFT code, r²SCAN single point with density of states (52 atoms, 3×3×3 k-mesh, 7×7×7 k-mesh for the density of states): 3.0 min on 16 vCPUs (AMD EPYC)."]}}